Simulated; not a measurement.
{"formula": "Ni8GeSi7", "space_group": "P-1", "property": "surface energy and work function", "of": {"face": "(0 0 1)", "termination": "Ni4GeSi3, with Ni4Si4 at 1.68 Å beneath it as cut"}, "method": {"name": "r²SCAN on a slab", "program": "dft", "known_error": "In our r²SCAN tests, work functions were 0.2 eV too low on average and up to 0.7 (37 faces of 16 crystals), and five elements' mean surface energies within 21% of measurement; compounds' are untested."}, "notes": ["The slab has no spin, so any moment that Ni would take up at the face is left out.", "The surface stress is rough: in our test on one face of a metal, it went from 0.8 to 1.9 N/m with the mesh and the thickness.", "The cut breaks 20.9 Ni–Si (2.31 to 2.41 Å), 7.0 Ni–Ge (2.36 to 2.42 Å), 7.0 Ni–Ni (2.67 to 2.83 Å) and 3.5 Ge–Si (2.70 Å) bonds per nm², for the two new faces together.", "The slab is bare and stoichiometric. A learned potential (PET-OMat) chose its cut and starting positions, from which r²SCAN relaxed it. A reconstruction may have been missed, and no other thickness was tried."], "structure": {"cell": {"a": 7.595, "b": 7.601, "c": 8.454, "alpha": 114.23, "beta": 114.23, "gamma": 94.96}, "sites": [["Ni", "2i", 0.0291, 0.3311, 0.3689], ["Ni", "2i", 0.0925, 0.2785, 0.8823], ["Ni", "2i", 0.164, 0.9787, 0.6308], ["Ni", "2i", 0.2211, 0.9097, 0.1235], ["Ni", "2i", 0.2841, 0.593, 0.8788], ["Ni", "2i", 0.343, 0.5288, 0.375], ["Ni", "2i", 0.4124, 0.2215, 0.1267], ["Ni", "2i", 0.4712, 0.161, 0.625], ["Ge", "2i", 0.0529, 0.6401, 0.3746], ["Si", "2i", 0.1126, 0.1919, 0.1249], ["Si", "2i", 0.1389, 0.0536, 0.3737], ["Si", "2i", 0.1954, 0.611, 0.1238], ["Si", "2i", 0.3077, 0.8912, 0.8758], ["Si", "2i", 0.3594, 0.4432, 0.6238], ["Si", "2i", 0.3886, 0.3074, 0.8754], ["Si", "2i", 0.447, 0.8625, 0.6262]], "relaxed_in": "r²SCAN", "starting_structure": "an ordered model of a disordered alloy, made by putting other elements into a structure from the Materials Project or the Crystallography Open Database and relaxing it with the learned potential PET-OMat", "slab": {"atoms": 64, "thickness_A": 13.4, "surface_cell": {"a": 7.6, "b": 7.6, "gamma": 95.0}}}, "values": {"surface_energy_J_per_m2": 1.85, "work_function_eV": 4.8, "tensile_surface_stress_averaged_over_directions_N_per_m": 0.1, "outer_atoms_move_out_from_slab_middle_A": {"Ni": {"least": -0.25, "greatest": -0.13}, "Si": -0.13, "Ge": 0.17}}, "ground_state": {"method": "r²SCAN", "program": "dft", "energy_above_hull_meV_per_atom": 12, "magnetic_order": "none"}, "run_times": {"this_property": ["The learned potential PET-OMat, first guess at the structure, which DFT may not use (32 atoms): 11 s on 4 vCPUs (AMD EPYC).", "The learned potential PET-OMat, screening and relaxations of candidate slabs, 4 runs (at most 112 atoms): from 57 s (1 face) to 4.1 min (14 faces) on 16 vCPUs (AMD EPYC), summing to 7.7 min.", "r²SCAN relaxation in a fixed cell, 5 runs (64 atoms, 25 k-points, cell with vacuum): from 73 s (5 steps) to 3.0 min (10 steps) on 16 vCPUs (AMD EPYC), summing to 9.9 min.", "r²SCAN single point, 8 runs: from 2.0 min (64 atoms, 56 k-points, cell with vacuum) to 3.8 min (32 atoms, 640 k-points) on 16 vCPUs (AMD EPYC), summing to 21 min.", "Together these used 10 vCPU-hours.", "These runs were for 5 cuts of its faces together."]}}